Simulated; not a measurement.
{"formula": "CdTiO3", "space_group": "Pna2_1", "property": "Bader charges", "method": {"name": "r²SCAN, with Bader's analysis of the density", "program": "our DFT code", "known_error": "In our tests on over 100 crystals, our DFT code's and VASP's mean charges of an element differed by 0.01 e in the median, and by about 0.3 e at most, in perchlorates, where our DFT code's match a calculation with all the electrons."}, "notes": ["A Bader charge is not an oxidation state: in a salt it's usually smaller, and in an alloy it also counts how the atoms share the space.", "Our own script averages the atoms' charges, and gives any maximum of the density on a bond between two like atoms of a non-metal or metalloid to those atoms.", "The remaining notes are on the crystal's structure and ground state.", "A real form can lie above another if it is made at high pressure or temperature. DFT can also misrank two forms, as r²SCAN puts rutile above anatase, and hcp Co above bcc.", "The gap in r²SCAN is typically 20 to 30% too narrow, by our tests."], "caution": "The crystal's structure or ground state is in some doubt; see the notes after the results.", "values": {"mean_charges_e": {"Cd": 1.36, "Ti": 2.35, "O": -1.24}, "mean_basin_volumes_Å3": {"Cd": 13.4, "Ti": 6.8, "O": 11.7}}, "structure": {"cell": {"a": 5.428, "b": 5.302, "c": 7.67}, "sites": [["Cd", "4a", 0.0396, 0.0103, 0], ["Ti", "4a", 0.0072, 0.499, 0.2517], ["O", "4a", 0.0295, 0.4071, 0.4883], ["O", "4a", 0.1926, 0.8021, 0.2872], ["O", "4a", 0.2157, 0.7951, 0.6902]], "relaxed_in": "r²SCAN", "starting_structure": "a calculated one from the Materials Project"}, "ground_state": {"method": "r²SCAN", "program": "our DFT code", "energy_above_hull_meV_per_atom": 26, "magnetic_order": "none"}, "notes_on_the_results": {"notes": ["The remaining notes are on the crystal's structure and ground state.", "The crystal lies 26 meV per atom above another structure of this formula, one from the Materials Project in space group R-3."]}, "run_times": {"this_property": ["Our DFT code, r²SCAN single point with Bader charges (20 atoms, 200 k-points): 53 s on 4 vCPUs (AMD EPYC)."]}}